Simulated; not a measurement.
{"title": "H₂O breaking the Ge–Ge back bond of (*Ge)₂Ge(OH)₂, with a second H₂O as the proton's relay, on Ge(111), with one H on each top Ge atom (after 1 H₂O)", "sort": "cleavage of a back bond", "process": "chemical etching, by neutral molecules or atoms in a vacuum, with no ions, light or solvent", "equation": "(*Ge)₂Ge(OH)₂ + H₂O(g) + H₂O(g) → (*Ge)Ge(OH)₃ + *GeH + H₂O(g)", "notation": "A star marks an atom that is bound to the rest of the solid, a dot a dangling bond, and (g) one molecule or atom in the gas.", "surface": "Ge(111), with one H on each top Ge atom. On the reacting Ge atom, OH took the place of H. The surface had already been through (*Ge)₃Ge(OH) + H₂O(g) → (*Ge)₂Ge(OH)₂ + *GeH. Each earlier step gave the lowest such product that a search found, whatever its barrier.", "molecules": ["H₂O, water"], "series": [{"series": "A molecule breaks one of a surface atom's bonds (the etchant: H₂O; the surface: Ge(111), with one H on each top Ge atom; the site: 1; the bond: to *Ge (a back bond); the atom's end groups: (OH)₂; the atom's bonds to the solid: 2; the earlier steps: 1 × H₂O)", "what_changes": "the proton's relay", "here": "H₂O"}, {"series": "A molecule breaks one of a surface atom's bonds (the etchant: H₂O; the proton's relay: H₂O; the atom's end groups: (OH)₂; the atom's bonds to the solid: 2; the earlier steps: 1 × H₂O; the kind of bond: one to the solid)", "what_changes": "the surface and its site, and where an atom has unlike bonds the one that breaks", "here": "Ge(111), with one H on each top Ge atom; site 1; (*Ge)₂Ge(OH)₂; bond to *Ge (a back bond)"}, {"series": "A molecule breaks one of a surface atom's bonds (the etchant: H₂O; the proton's relay: H₂O; the surface: Ge(111), with one H on each top Ge atom; the site: 1; the atom's end groups at first: (OH); the kind of bond: one to the solid; the earlier steps' gas: H₂O)", "what_changes": "the number of earlier steps on that atom", "here": "1, (*Ge)₂Ge(OH)₂, bond to *Ge (a back bond)"}], "method": {"slab": "The slab was cut from the bulk crystal, with 3 bilayers and an H-capped back. The lowest bilayer and its H are held. For this record DFT relaxed all but the 27 held atoms of the slab's 76 (Ge₅₄H₂₀O₂), in a periodic cell of 12.00 by 12.00 Å at 120° (1.25 nm²) that is 27.5 Å high. The cell's sides and the held atoms' places were set beforehand, with our DFT code, another plane-wave PAW code.", "dft": "Plane-wave PAW DFT in VASP 6.6.1, with a cutoff of 500 eV, a 2×2 mesh of k-points shifted from Γ by 0.5 and 0.5 of a step, Gaussian smearing of 0.01 eV and a dipole correction. Each gas is one molecule in a box, at the same cutoff. The PAW datasets are VASP's Ge_GW, Ge_d, H_GW and O_GW_new, whose projectors are applied in real space on slabs. Of an element's two, the one with the d shell as valence is for its atoms in the bonds that the search named, those that leave, those bound to N, O or F before the step, and a gas's. Structures were converged on r²SCAN+rVV10's own forces, to 0.045 eV/Å unless a doubt says otherwise, by our optimiser, in which a learned potential only chooses the next point. Each energy is then a single point from a fresh start, with its total moment held at a whole number. Where a closed shell on a slab had orbitals that polarise easily, or a narrow gap, a start with opposed moments was tried too, and a triplet if that won, if the gap was narrow or, in r²SCAN+rVV10, if one atom had filled and empty levels close together. A molecule with a small gap was tried at other total moments. Other methods began from r²SCAN+rVV10's moments, and on a slab kept an open shell's total. The lowest state is given, and that search can miss a lower one. The values in HSE06-D3(BJ), rev-vdW-DF2 and RPBE are such single points on r²SCAN+rVV10's structures, and not those methods' own minima or saddles. RPBE has no dispersion term, so can put a state that dispersion binds, as it does a large adsorbed molecule, far too high. Short launches in RPBE start each run, seed its spins, and print the charges of r²SCAN+rVV10's orbitals, which they then hold still. Their energies and forces, of which VASP can warn, aren't used. HSE06's exact exchange is on VASP's coarser grid (PRECFOCK = Fast), which by an estimate puts about 1% of such cases off by 0.02 to 0.05 eV, or over 10% of a small value.", "search": "Paths were searched with the potential PET-MAD (PET-MAD-S 1.6, learned from r²SCAN without spin), with D3(BJ) added. From 2 choices of reacting atoms it relaxed 173 poses with the bonds half made, tried to climb from 23 of them to saddles, and drove the bonds from 16 other starts, and found 21 paths, repeats included. 3 of the lowest paths were then tried in DFT. The record gives one that runs downhill from the gas if there is one, and otherwise the lowest, preferring those without side reactions. Each saddle has a negative curvature in DFT, and was followed down on both sides. A lower path, or another reaction altogether, may exist. Any barrier between the gas and the path's start wasn't searched for in DFT. Beside those counts, a second search from 35 new starts, with another learned potential, offered DFT no further path. The lowest product was also sought by a second search, from new starts. Adsorbed forms were then sought again, by 236 relaxations on PET-MAD, this time also keeping those in which a proton passes to a base. DFT relaxed none of the new forms.", "clusters": "A value “on a cluster” is the slab's in HSE06-D3(BJ), plus the named method's less HSE06-D3(BJ)'s on H18Ge6O4, which is cut from each structure around the reacting atoms, with H on its 10 cut bonds. A gas is its own cluster. Those runs are PySCF's, all-electron and scalar-relativistic (X2C), with density fitting and no counterpoise correction. The functionals are in x2c-TZVPPall with added diffuse functions, and the VV10 and rVV10 terms are evaluated on densities that were converged without them. Whatever the cluster leaves out, such as most of a molecule's binding by dispersion, stays the hybrid's. As a test of the cut, the change from r²SCAN+rVV10 to HSE06-D3(BJ) in the barrier differs by 0.04 eV between cluster and slab, or 2% of that value. In six steps of deposition, ωB97M-V's values on a cluster lay a mean 0.07 eV (6%) from its values on the whole slab in our DFT code, mostly binding more, and 0.19 eV (25%) for one adsorption.", "zero_point_terms": "They are harmonic, from the vibrations of 18 atoms at and around the reacting bonds, with all the others held. DFT's are from central differences of 0.03 Å, which soften the turning of an X–H, so that a free H₂'s or HF's reads up to about 200i cm⁻¹. "}, "known_errors": ["Where 17 saddles from the same search were set against experiments, mostly for small molecules on silicon and metals, r²SCAN+rVV10's energy from the gas was off by 0.38 eV on average (70% of their mean size), and too low in 16. Against seven measured activation energies of eliminations from silanes, halodisilanes and germanes in the gas, r²SCAN+rVV10 with zero-point terms was off by 0.18 eV on average (8%), and missed our mark on the changes between like reactions (0.28 eV off, or about 100% of their mean size). On those molecules ωB97M-V (7%) and CCSD(T) (5%) met our marks. The highest step of one atom's removal didn't predict the measured activation energies of eight whole etches of Si and SiO₂, and missed our mark. Three of those, all by halogens or their atoms, had a stage for which no path to a stable product was found, and the other five were off by 0.8 eV on average (about 80%). These checks, and any counts of repeated searches, are from calculations in our DFT code, another code. The quickest 26 of 28 steps that were searched afresh in both codes had the same sort of outcome, though in one a search found only a part of the path. Their r²SCAN+rVV10 barriers and other energies differed by a mean 0.018 eV (under 2%), and by at most 0.05 eV but for two reaction energies (0.13 and 0.28 eV), whose searches probably found different products. The other 2 weren't compared.", "In a random 44 steps with a whole barrier, a harder search from another seed moved that by a mean 0.04 eV (3%), and lowered no highest saddle by over 0.05 eV, but in two it found only a barrier 0.3 or 0.5 eV (5 or 48%) higher. Of eight with a partial or stray path, it lowered one by 1.05 eV (75% of those barriers' mean). Of 11 with no barrier, it gave a saddle in one. ", "Energies are electronic ones, extrapolated to no smearing, with no zero-point, thermal or entropy terms and no spin–orbit coupling. They hold for this slab and coverage, and the slab's size wasn't varied for this case.", "A lower adsorbed form may still lie nearby. ", "A surface that earlier steps prepared may not be in its lowest form. "], "reacting_bonds": {"mechanism_searched": "The reacting Ge atom gains OH, and the Ge atom from which it parts gains H. The proton goes by way of a second H₂O, which takes it and gives up one of its own.", "site_and_mechanism": "by a relay", "bonds_to_form": ["Ge46–O77", "O80–H78", "Ge37–H81"], "bonds_to_break": ["O77–H78", "O80–H81", "Ge46–Ge37"]}, "outcome": "One saddle was found on the path.", "values": [{"quantity": "barrier", "definition": "The energy of the saddle less that of the adsorbed complex. The path itself starts 0.21 eV above the latter, and no barrier between those two was calculated.", "eV": {"r²SCAN+rVV10": 1.84, "HSE06-D3(BJ)": 2.06, "rev-vdW-DF2": 1.82, "RPBE": 2.13, "ωB97M-V on a cluster": 2.09}, "agreement": "The slab's 3 methods with dispersion span 0.24 eV, or 13% of r²SCAN+rVV10's value.", "zero_point_term_to_add_eV": {"r²SCAN+rVV10": -0.16}}, {"quantity": "saddle's energy from the gas", "definition": "The energy of the saddle less that of the reactants apart. It's negative where the saddle lies below the gas's level.", "eV": {"r²SCAN+rVV10": 0.82, "HSE06-D3(BJ)": 1.1, "rev-vdW-DF2": 0.86, "RPBE": 1.76, "ωB97M-V on a cluster": 1.16}, "agreement": "The slab's 3 methods with dispersion agree on the sign, and span 0.28 eV, or 34% of r²SCAN+rVV10's value. RPBE, without dispersion, has the same sign as r²SCAN+rVV10.", "zero_point_term_to_add_eV": {"r²SCAN+rVV10": 0.05}}, {"quantity": "reverse barrier", "definition": "The energy of the saddle less that of the path's end.", "eV": {"r²SCAN+rVV10": 1.01, "HSE06-D3(BJ)": 1.1, "rev-vdW-DF2": 0.88, "RPBE": 1.04, "ωB97M-V on a cluster": 1.32}, "agreement": "The slab's 3 methods with dispersion span 0.22 eV, or 22% of r²SCAN+rVV10's value.", "zero_point_term_to_add_eV": {"r²SCAN+rVV10": -0.04}}, {"quantity": "adsorption energy", "definition": "The energy of the adsorbed complex less that of the reactants apart. It's negative where the gas binds, before it reacts. Only places near the reacting sites were searched.", "eV": {"r²SCAN+rVV10": -1.02, "HSE06-D3(BJ)": -0.96, "rev-vdW-DF2": -0.96, "RPBE": -0.36, "ωB97M-V on a cluster": -0.93}, "agreement": "The slab's 3 methods with dispersion agree on the sign, and span 0.06 eV, or 6% of r²SCAN+rVV10's value. RPBE, without dispersion, has the same sign as r²SCAN+rVV10.", "zero_point_term_to_add_eV": {"r²SCAN+rVV10": 0.2}}, {"quantity": "reaction energy", "definition": "The energy of the products apart less that of the reactants apart. It's negative where the step releases energy. The surface after was relaxed from this path's end, and may not be in its lowest form.", "eV": {"r²SCAN+rVV10": 0.28, "HSE06-D3(BJ)": 0.39, "rev-vdW-DF2": 0.37, "RPBE": 0.67, "ωB97M-V on a cluster": 0.25}, "agreement": "The slab's 3 methods with dispersion agree on the sign, and span 0.11 eV, or 39% of r²SCAN+rVV10's value. RPBE, without dispersion, has the same sign as r²SCAN+rVV10.", "zero_point_term_to_add_eV": {"r²SCAN+rVV10": -0.02}}, {"quantity": "reaction energy to the lowest product found", "definition": "The same equation's energy, to the lowest product of a separate search over sites and conformers, which a learned potential proposed and DFT relaxed. No path to that product was calculated. This case's series take this value. Its route or site: by a relay. In it Ge40 is bonded to H81, Ge50, Ge31 and Ge49; Ge46 is bonded to O74, O77, O72 and Ge37; O77 is bonded to H79 and Ge46; H81 is bonded to Ge40.", "eV": {"r²SCAN+rVV10": 0.2, "HSE06-D3(BJ)": 0.31, "rev-vdW-DF2": 0.3, "RPBE": 0.64}, "agreement": "The slab's 3 methods with dispersion agree on the sign, and span 0.11 eV, or 55% of r²SCAN+rVV10's value. RPBE, without dispersion, has the same sign as r²SCAN+rVV10."}, {"quantity": "reaction energy before anything leaves", "definition": "The energy of the path's end less that of the reactants apart.", "eV": {"r²SCAN+rVV10": -0.19, "HSE06-D3(BJ)": 0.0, "rev-vdW-DF2": -0.02, "RPBE": 0.72, "ωB97M-V on a cluster": -0.16}, "agreement": "The slab's 3 methods with dispersion span 0.19 eV, or 100% of r²SCAN+rVV10's value. RPBE, without dispersion, has the opposite sign to r²SCAN+rVV10.", "zero_point_term_to_add_eV": {"r²SCAN+rVV10": 0.09}}, {"quantity": "desorption energy of what leaves", "definition": "The energy of the products apart less that of the path's end. It includes the surface's relaxation afterwards, and no barrier to it was searched for.", "eV": {"r²SCAN+rVV10": 0.47, "HSE06-D3(BJ)": 0.39, "rev-vdW-DF2": 0.39, "RPBE": -0.05, "ωB97M-V on a cluster": 0.41}, "agreement": "The slab's 3 methods with dispersion agree on the sign, and span 0.08 eV, or 17% of r²SCAN+rVV10's value. RPBE, without dispersion, has the opposite sign to r²SCAN+rVV10.", "zero_point_term_to_add_eV": {"r²SCAN+rVV10": -0.11}}], "rate_constants": {"about": "log₁₀ of rates in s⁻¹ over one saddle at one site, by harmonic transition-state theory. Each takes its method's energies, and r²SCAN+rVV10's quantum vibrations of the atoms that the zero-point terms cover, with those under 50 cm⁻¹ raised to that. The spread is that of the methods with dispersion. It isn't the whole error, since tunnelling, other paths, anharmonic motion and the other atoms' entropy are left out. None is given where a barrier is too low for the theory, or from a molecule that the method binds by under 3kT. They haven't been checked against measurements, and aren't rates of growth or etching.", "tables": [{"of": "From the adsorbed complex over the saddle. The molecule can desorb instead, so this doesn't rank gases by how readily they react.", "rates": [{"celsius": 25, "log10_per_second": {"r²SCAN+rVV10": -16.6, "HSE06-D3(BJ)": -20.3, "rev-vdW-DF2": -16.3, "RPBE": -21.4, "ωB97M-V on a cluster": -20.7}, "spread_in_decades": 4.4}, {"celsius": 250, "log10_per_second": {"r²SCAN+rVV10": -4.4, "HSE06-D3(BJ)": -6.5, "rev-vdW-DF2": -4.2, "RPBE": -7.2, "ωB97M-V on a cluster": -6.8}, "spread_in_decades": 2.6}, {"celsius": 600, "log10_per_second": {"r²SCAN+rVV10": 2.1, "HSE06-D3(BJ)": 0.8, "rev-vdW-DF2": 2.2, "RPBE": null, "ωB97M-V on a cluster": 0.7}, "spread_in_decades": 1.5}]}, {"of": "Backwards from the path's end over the saddle. The molecule can desorb instead, so this doesn't rank gases by how readily they react.", "rates": [{"celsius": 25, "log10_per_second": {"r²SCAN+rVV10": -4.1, "HSE06-D3(BJ)": -5.7, "rev-vdW-DF2": -1.8, "RPBE": null, "ωB97M-V on a cluster": -9.2}, "spread_in_decades": 7.4}, {"celsius": 250, "log10_per_second": {"r²SCAN+rVV10": 2.8, "HSE06-D3(BJ)": 1.9, "rev-vdW-DF2": 4.1, "RPBE": null, "ωB97M-V on a cluster": -0.1}, "spread_in_decades": 4.2}, {"celsius": 600, "log10_per_second": {"r²SCAN+rVV10": 6.5, "HSE06-D3(BJ)": 5.9, "rev-vdW-DF2": 7.3, "RPBE": null, "ωB97M-V on a cluster": 4.7}, "spread_in_decades": 2.6}]}]}, "states": {"about": "All of these are r²SCAN+rVV10's, unless a key names another method. An atom's number is its place in the cell, and a bonded neighbour is any atom within about 1.3 times the sum of the covalent radii, which at a saddle can be a mere contact. Energies count from the surface before the step, with any arriving gas far away. An imaginary wavenumber is from DFT's curvature along a direction that the optimiser's model gave, so its size is roughly a lower limit. Stiff vibrations are the harmonic ones above 1300 cm⁻¹, of the atoms around the reacting bonds alone. A slab's gap and edges are those of the whole thin slab at its k-points, surface states and underside included, so they aren't the material's own. Those points omit Γ, so they can overstate even the slab's gap, and serve only to compare states. Where a molecule has no bound empty level, its LUMO is a state of its box. The dipole is the whole cell's, and is positive where its positive end is on top. Bader's charges are left out where their basins were doubtful, and on a slab with covalent bonds between like atoms, where their signs can mislead. Hirshfeld's are on another scale, and are usually several times smaller. ", "in_order": [{"state": "the surface before the step", "is": "a minimum", "lengths_Å": {"Ge46–Ge37": 2.47}, "stiff_vibrations_per_cm": [2058, 2073, 3761, 3799], "bonded_neighbours_Å": {"Ge37": "Ge52 2.43, Ge47 2.44, Ge46 2.47, Ge28 2.48", "Ge46": "O74 1.80, O72 1.81, Ge40 2.47, Ge37 2.47"}, "hirshfeld_charges_e": {"Ge37": 0.01, "Ge46": 0.3}, "gap_eV": {"r²SCAN+rVV10": 1.55, "HSE06-D3(BJ)": 1.88}, "band_edges_from_the_vacuum_eV": {"r²SCAN+rVV10": {"highest_filled": -4.83, "lowest_empty": -3.28}, "HSE06-D3(BJ)": {"highest_filled": -5.02, "lowest_empty": -3.14}}, "dipole_e_Å": -0.08}, {"state": "the first arriving gas", "is": "a molecule of H₂O", "lengths_Å": {"O77–H78": 0.96}, "stiff_vibrations_per_cm": [1629, 3778, 3882], "bonded_neighbours_Å": {"O77": "H78 0.96, H79 0.96", "H78": "O77 0.96"}, "hirshfeld_charges_e": {"O77": -0.31, "H78": 0.15}, "homo_lumo_gap_eV": {"r²SCAN+rVV10": 7.19, "HSE06-D3(BJ)": 7.95}}, {"state": "the second arriving gas", "is": "a molecule of H₂O", "lengths_Å": {"O80–H81": 0.96}, "stiff_vibrations_per_cm": [1629, 3778, 3882], "bonded_neighbours_Å": {"O80": "H81 0.96, H82 0.96", "H81": "O80 0.96"}, "hirshfeld_charges_e": {"O80": -0.31, "H81": 0.15}, "homo_lumo_gap_eV": {"r²SCAN+rVV10": 7.19, "HSE06-D3(BJ)": 7.95}}, {"state": "the adsorbed complex", "is": "a minimum off the path, the lowest that was found with the gas whole, which may lie at another site", "energy_eV": -1.02, "lengths_Å": {"O80–H78": 1.71, "O77–H78": 0.99, "O80–H81": 0.99, "O77–H76": 1.73, "H81–O72": 1.74}, "bonded_neighbours_Å": {"O72": "H73 0.97, Ge46 1.85", "H76": "O74 0.99", "O77": "H79 0.96, H78 0.99", "H78": "O77 0.99", "O80": "H82 0.96, H81 0.99", "H81": "O80 0.99"}, "hirshfeld_charges_e": {"O72": -0.27, "H76": 0.09, "O77": -0.25, "H78": 0.11, "O80": -0.26, "H81": 0.1}, "gap_eV": {"r²SCAN+rVV10": 1.55, "HSE06-D3(BJ)": 1.89}, "dipole_e_Å": 0.09}, {"state": "the path's start", "is": "a minimum", "energy_eV": -0.82, "lengths_Å": {"Ge46–O77": 3.58, "O80–H78": 1.86, "Ge37–H81": 4.01, "O77–H78": 0.98, "O80–H81": 0.96, "Ge46–Ge37": 2.48}}, {"state": "the saddle", "is": "a saddle", "energy_eV": 0.82, "lengths_Å": {"Ge46–O77": 1.83, "O80–H78": 1.01, "Ge37–H81": 1.82, "O77–H78": 1.64, "O80–H81": 1.26, "Ge46–Ge37": 3.85}, "angles_deg": {"H78–O77–Ge46": 100, "Ge37–Ge46–O77": 96, "O77–H78–O80": 151, "H81–O80–H78": 104, "O80–H81–Ge37": 158, "Ge46–Ge37–H81": 48}, "imaginary_wavenumber_per_cm": 899, "bonded_neighbours_Å": {"Ge37": "H81 1.82, Ge52 2.44, Ge47 2.45, Ge28 2.46", "Ge46": "O74 1.79, O72 1.82, O77 1.83, Ge40 2.47", "O77": "H79 0.97, Ge46 1.83", "H78": "O80 1.01", "O80": "H82 0.99, H78 1.01, H81 1.26", "H81": "O80 1.26, Ge37 1.82"}, "hirshfeld_charges_e": {"Ge37": -0.05, "Ge46": 0.42, "O77": -0.26, "H78": 0.12, "O80": -0.15, "H81": 0.04}, "gap_eV": {"r²SCAN+rVV10": 1.35, "HSE06-D3(BJ)": 1.73}, "dipole_e_Å": 0.18}, {"state": "the path's end", "is": "a minimum", "energy_eV": -0.19, "lengths_Å": {"Ge46–O77": 1.8, "O80–H78": 0.97, "Ge37–H81": 1.53, "O77–H78": 1.99, "O80–H81": 3.27, "Ge46–Ge37": 4.02}, "bonded_neighbours_Å": {"Ge37": "H81 1.53, Ge52 2.41, Ge47 2.42, Ge28 2.42", "Ge46": "O74 1.79, O72 1.80, O77 1.80, Ge40 2.47", "O77": "H79 0.97, Ge46 1.80", "H78": "O80 0.97", "O80": "H82 0.97, H78 0.97", "H81": "Ge37 1.53"}, "hirshfeld_charges_e": {"Ge37": 0.04, "Ge46": 0.44, "O77": -0.27, "H78": 0.1, "O80": -0.29, "H81": -0.07}, "gap_eV": {"r²SCAN+rVV10": 1.48, "HSE06-D3(BJ)": 1.86}, "dipole_e_Å": -0.11}, {"state": "the surface after the step", "is": "a minimum", "lengths_Å": {"Ge46–O77": 1.78, "Ge37–H81": 1.53, "Ge46–Ge37": 3.95}, "stiff_vibrations_per_cm": [2016, 2086, 2103, 3717, 3769, 3790], "bonded_neighbours_Å": {"Ge37": "H81 1.53, Ge52 2.41, Ge28 2.41, Ge47 2.42", "Ge46": "O77 1.78, O72 1.78, O74 1.80, Ge40 2.48", "O77": "H79 0.97, Ge46 1.78", "H81": "Ge37 1.53"}, "hirshfeld_charges_e": {"Ge37": 0.04, "Ge46": 0.44, "O77": -0.29, "H81": -0.07}, "gap_eV": {"r²SCAN+rVV10": 1.5, "HSE06-D3(BJ)": 1.87}, "band_edges_from_the_vacuum_eV": {"r²SCAN+rVV10": {"highest_filled": -4.8, "lowest_empty": -3.3}, "HSE06-D3(BJ)": {"highest_filled": -4.98, "lowest_empty": -3.12}}, "dipole_e_Å": -0.06}, {"state": "the leaving gas", "is": "a molecule of H₂O", "lengths_Å": {"O80–H78": 0.96}, "stiff_vibrations_per_cm": [1628, 3779, 3882], "bonded_neighbours_Å": {"H78": "O80 0.96", "O80": "H82 0.96, H78 0.96"}, "hirshfeld_charges_e": {"H78": 0.15, "O80": -0.31}, "homo_lumo_gap_eV": {"r²SCAN+rVV10": 7.2, "HSE06-D3(BJ)": 7.95}}]}, "structures": {"about": "Positions in Å of the reacting groups and the atoms that hold them, with the vacuum along +z. The minima and saddles are r²SCAN+rVV10's. The slab is periodic in its plane, so two bonded atoms may be printed a cell apart.", "the path's start": "Ge28 2.04 8.06 11.73; Ge37 1.97 8.14 14.24; Ge40 6.07 8.20 14.10; Ge46 4.09 7.60 15.41; Ge47 1.97 10.50 14.86; Ge52 -0.05 6.97 14.94; O72 4.07 8.71 16.88; O74 4.32 6.12 16.45; O77 1.63 5.69 17.17; H78 1.54 6.55 17.62; H79 2.59 5.62 17.01; O80 1.72 8.30 18.25; H81 1.05 8.96 18.06; H82 2.54 8.62 17.82", "the saddle": "Ge28 2.01 8.04 11.70; Ge37 2.16 7.98 14.16; Ge40 6.17 8.24 14.22; Ge46 5.23 7.76 16.46; Ge47 2.04 10.34 14.78; Ge52 -0.02 7.06 14.78; O72 3.79 8.48 17.31; O74 6.52 8.18 17.63; O77 5.03 6.00 16.89; H78 3.40 5.87 16.77; H79 5.53 5.82 17.70; O80 2.50 6.29 16.64; H81 2.58 6.85 15.52; H82 2.62 7.12 17.17", "the path's end": "Ge28 1.98 8.09 11.58; Ge37 1.96 8.17 14.01; Ge40 6.16 8.18 14.26; Ge46 5.12 7.58 16.41; Ge47 2.03 10.47 14.77; Ge52 0.06 6.97 14.87; O72 3.61 8.27 17.10; O74 6.36 8.11 17.60; O77 5.01 5.84 16.85; H78 3.07 5.49 17.05; H79 5.54 5.72 17.65; O80 2.15 5.81 16.99; H81 3.27 7.51 14.44; H82 2.28 6.75 17.16"}, "run_times": ["relaxations with the learned potential PET-MAD and D3(BJ), 2 runs (73 to 76 atoms): 31 to 141 s each on 8 vCPUs (Intel Xeon).", "search for the lowest product with the learned potential PET-MAD and D3(BJ), 3 runs (76 to 82 atoms): 316 to 476 s each on 16 vCPUs (AMD EPYC).", "search for the step's paths with the learned potential PET-MAD and D3(BJ) (82 atoms): 2,398 s on 16 vCPUs (Intel Xeon).", "starts for a second search with the learned potential PET-MAD and D3(BJ) (82 atoms): 190 s on 8 vCPUs (Intel Xeon).", "searches for saddles and their ends with a learned potential, and not DFT (82 atoms): 142 s on one shared H100.", "first guesses at the step's saddles with the learned potential PET-MAD and D3(BJ) (79 atoms): 255 s on 16 vCPUs (AMD EPYC).", "relaxations with a learned potential, and not DFT (79 atoms): 37 s on one shared H100.", "checks of the proposed structures with the learned potential PET-MAD and D3(BJ) (79 atoms): 19 s on 8 vCPUs (AMD EPYC).", "search for adsorbed complexes with the learned potential PET-MAD and D3(BJ), 2 runs (82 atoms): 578 to 1,149 s each on 16 vCPUs (AMD EPYC, Intel Xeon).", "single points of a molecule or a capped cluster in HSE06-D3(BJ), ωB97M-V, r²SCAN+rVV10, in a triple-zeta basis, in PySCF, 5 runs (22 to 28 atoms): 210 to 390 s each on 16 vCPUs (AMD EPYC, Intel Xeon).", "single points of a molecule or a capped cluster in HSE06-D3(BJ), ωB97M-V, r²SCAN+rVV10, in a triple-zeta basis, in PySCF, 2 runs (3 atoms): 10 to 12 s each on 8 vCPUs (AMD EPYC)."]}